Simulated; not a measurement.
{"formula": "K2Te", "space_group": "Fm-3m", "property": "point defect", "of": {"defect": "Na on K's site"}, "method": {"name": "HSE06 supercell at one k-point, with the atoms held where r²SCAN+rVV10 left them after a search in PBEsol, and corrected for its size", "program": "VASP 6.6.1, with our DFT code for the band gap and the permittivities, and pydefect 0.10.1 for the correction"}, "notes": ["Charges from +2 to −2 were calculated, in a supercell of 48 atoms whose images lie 14.1 Å apart. There, at one mean-value k-point, away from Γ, VASP relaxed 17 defect structures with PBEsol, and then, with r²SCAN+rVV10, the best at each charge that the defect held. A relaxation stops, often at its first step in the second functional, once it is predicted to gain under 4 meV more in the first or 8 meV in the second, and that gain is counted. One that runs out of steps may have up to 50 meV left. The size correction (after Kumagai and Oba) uses a static permittivity of 5.4.", "An electron that might trap itself beside it wasn't sought.", "The remaining notes are on the crystal's structure and ground state.", "The gap in r²SCAN+rVV10 is typically 20 to 30% too narrow, by our tests.", "With spin–orbit coupling a gap in r²SCAN+rVV10 is usually too narrow, so it needn't be nearer the real one than the gap without."], "caution": "Some of these results are doubtful; see the notes after them.", "values": {"stable_charges": null, "transition_levels": null}, "structure": {"cell": {"a": 8.12}, "sites": [["K", "8c", 0.25, 0.25, 0.25], ["Te", "4a", 0, 0, 0]], "relaxed_in": "r²SCAN+rVV10", "starting_structure": "a measured one from the Crystallography Open Database"}, "ground_state": {"method": "r²SCAN+rVV10", "program": "our DFT code", "energy_above_hull_meV_per_atom": 0, "magnetic_order": "none"}, "notes_on_the_results": {"notes": ["VASP then ran HSE06 on two of the defect's structures and on the perfect cell, with the atoms held. Those are the states that were stable in r²SCAN or might become so, and the hybrid hasn't tested any other charge. The valence-band top is the perfect cell's highest level, moved by r²SCAN's step from its k-point to the true top, and the gap of 3.0 eV is HSE06's by our DFT code. These values leave out spin–orbit coupling, which narrows the ground state's gap by 0.21 eV.", "Its levels in HSE06 aren't settled, since the study in r²SCAN, with self-interaction taken out, traps a hole on it, and the hybrid binds it less than that study does, and by under 0.6 eV if at all, on a structure from that study.", "Counting from the valence-band top, the study from r²SCAN+rVV10's energies, in the same gap, has (+1/0) at 0.43 eV. That study's energy at a charge of +1 isn't plain r²SCAN's, whose self-interaction tends to spread a carrier. The trapped hole's energy is taken from its orbital, as calculated in the same structure without that carrier. Not all of that study's levels are settled.", "These further numbers aren't settled. By HSE06's own states, at +1 and 0, (+1/0) lies 0.20 eV inside the valence band, and the charge is 0 throughout the gap.", "Another form of this crystal is 1 meV per atom lower, so this one may be unstable to a distortion that this supercell can't hold."], "on_the_method": {"known_error": "This sort of defect wasn't checked systematically, but donors' levels deeper than 0.1 eV were 0.3 eV from measured ones on average, and anion vacancies' 0.5 eV."}}, "run_times": {"this_property": ["Our DFT code, r²SCAN single point, 2 runs (3 atoms): 4 s (4×4×4 k-mesh) and 4 s (7×7×7 k-mesh) on 4 vCPUs (AMD EPYC).", "Our DFT code, r²SCAN single point with band energies, 2 runs (3 atoms, 4×4×4 k-mesh): 3 s (bands at 12 k-points) and 4 s (bands at 33 k-points) on 4 vCPUs (AMD EPYC).", "Our DFT code, HSE06 single point with band energies (3 atoms, 4×4×4 k-mesh, bands at 1 k-point): 10 s on 16 vCPUs (AMD EPYC).", "Our DFT code, r²SCAN single point with band energies (3 atoms, 5×5×5 k-mesh, bands at 4 k-points): 5 s on 4 vCPUs (AMD EPYC).", "Our DFT code, r²SCAN DFPT Γ-point phonons, permittivity and Born charges with their ground state (3 atoms, 5×5×5 k-mesh, further k-points of its own for the field's response): 17 s on 4 vCPUs (AMD EPYC).", "pydefect, finite-size charge corrections, 17 runs: 2 to 3 s each on 4 vCPUs, summing to 35 s.", "Its runs, timed or not, include those on the perfect crystal, and the semilocal search for the defect's structures."]}}